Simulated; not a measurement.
{"formula": "SrAl2Si2", "space_group": "P-3m1", "property": "pair of antisites", "of": {"defect": "Al and Si on each other's sites", "charge": 0}, "method": {"name": "r²SCAN supercell, relaxed in a fixed cell", "program": "dft", "known_error": "It wasn't checked against measurement; in our tests larger cells changed it by up to 0.52 eV, and may change it by more where the two atoms aren't neighbours or leave their sites."}, "notes": ["Two nearby atoms of unlike elements, from among Al, Si and Sr, were exchanged in a supercell of 50 atoms that repeats every 10.4 Å, and all atoms were relaxed in the fixed cell."], "caution": "The crystal's structure or ground state is in some doubt; see the notes after the results.", "structure": {"cell": {"a": 4.191, "c": 7.443}, "sites": [["Sr", "1a", 0, 0, 0], ["Al", "2d", "1/3", "2/3", 0.3755], ["Si", "2d", "1/3", "2/3", 0.7226]], "relaxed_in": "r²SCAN", "starting_structure": "a calculated one from the Materials Project"}, "values": {"energy_to_exchange_two_nearby_atoms_eV": 1.79}, "ground_state": {"method": "r²SCAN", "program": "dft", "energy_above_hull_meV_per_atom": 0, "magnetic_order": "none"}, "notes_on_the_results": {"notes": ["The cheapest pair that stays exchanged is Al–Si (2.58 Å), whose exchange takes 1.79 eV.", "The mean distance to the atoms that were nearest to each site goes from 2.54 to 2.46 Å with Si on Al's site (1 Al and 3 Si) and from 2.54 to 2.57 Å with Al on Si's site (1 Si and 3 Al).", "A learned potential (PET-OMat) gave DFT its first guesses, and found no other low minimum by pushing the atoms around this pair, leaving aside any in which it goes back. Also relaxed: Al–Si (2.53 Å), 0.01 eV higher; Si–Sr (5.90 Å) from a pushed guess, 4.53 eV higher; Si–Sr (5.26 Å) from its first guess, 4.63 eV higher; Si–Sr (5.90 Å) from its first guess, 4.70 eV higher; Si–Sr (5.26 Å) from a pushed guess, 4.75 eV higher. Part of that comparison is only on the relaxation's coarser k-points. Si–Sr (3.18 Å) doesn't count, since on relaxing one of the two atoms goes back to its own site. A further pair was relaxed only with that potential, which puts Al–Sr (3.70 Å) higher, though it can misrank them.", "The remaining notes are on the crystal's structure and ground state.", "Learned potentials relaxed some other structures of this formula and put them higher, and DFT didn't calculate them, so one may still be lower."]}, "run_times": {"this_property": ["The learned potential PET-OMat, relaxations of a supercell with an antisite pair, 2 runs (50 atoms): 43 s (4 defect positions) and 60 s (2 defect positions) on 16 vCPUs (Intel Xeon).", "r²SCAN relaxation in a fixed cell, 9 runs (50 atoms, 18 k-points): from 39 s (5 steps) to 1.7 min (16 steps) on 16 vCPUs (AMD EPYC), summing to 8.3 min.", "r²SCAN single point, 5 runs: from 17 s (5 atoms, 1,500 k-points) to 3.2 min (50 atoms, 150 k-points) on 16 vCPUs (AMD EPYC), summing to 12 min.", "r²SCAN single point (5 atoms, 180 k-points): 12 s on 4 vCPUs (AMD EPYC).", "Together these used 5.9 vCPU-hours.", "Its runs, timed or not, include those on the perfect crystal."]}}